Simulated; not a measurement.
{"property": "capture of carriers at a defect's level", "host": "Hf₀.₅Zr₀.₅O₂ in hafnia's polar orthorhombic form, with Hf and Zr in alternate (001) planes", "formula": "HfZrO4", "space_group": "Pc", "defect": "Ga on a site of Hf next to Sc on a site of Hf", "symbol": "Ga_Hf–Sc_Hf", "level": "(0/-1)", "series": ["Capture at the levels of Ga_Hf–Sc_Hf in Hf₀.₅Zr₀.₅O₂ in hafnia's polar orthorhombic form, with Hf and Zr in alternate (001) planes", "Capture at the (0/-1) level of Ga_Hf in Hf₀.₅Zr₀.₅O₂ in hafnia's polar orthorhombic form, with Hf and Zr in alternate (001) planes, alone and with a neighbouring defect", "Capture at the (0/-1) level of Sc_Hf in Hf₀.₅Zr₀.₅O₂ in hafnia's polar orthorhombic form, with Hf and Zr in alternate (001) planes, alone and with a neighbouring defect"], "method": "Every value is calculated by DFT, and not measured, in our plane-wave PAW DFT code. Each is under its method's name: the screened hybrid HSE06; DD-r²SCAN, which is r²SCAN with a share of 1/ε∞ = 0.205 of unscreened exact exchange; the middle-range hybrid HISS; or plain r²SCAN, whose gap is too narrow. The cell has 144 sites, on r²SCAN's lattice, with one mean-value k-point and smooth cutoffs centred on 510 eV (HSE06 and HISS) and 540 eV (DD-r²SCAN and r²SCAN). Each charge's start came from a search of many sites, shapes and spins in r²SCAN and HSE06, on an earlier build. HSE06 relaxed those starts. To find two states that a downhill path joins, one charge's structure is then given the other charge and relaxed. Each method relaxed both states at those spins, and followed each along the line through the minima, with closed shells kept unpolarised. Lower electronic states were searched for at both minima's structures, and not at the other points. The points take a looser SCF tolerance than the default, which moved a test's energy by under 0.2 meV. Where the carrier leaves its orbital on the defect, the difference of the two curves is extended as a straight line. Levels have Kumagai and Oba's correction (Phys. Rev. B 89, 195205), and count from that method's own band edges. The ions beyond the cell are added, as a second vibration that a point charge displaces, to the relaxation energies, Huang–Rhys factors, light, barriers and cross-sections. Cross-sections follow Alkauskas, Yan and Van de Walle (Phys. Rev. B 90, 075202), on each method's anharmonic curves. All take HSE06's electron–phonon coupling with the bands within 26 meV of the edge, uncorrected for the cell's charge, and a point charge's Sommerfeld factor at HSE06's harmonic mean mass. That analysis is by our own code. There is no spin–orbit coupling, dispersion term, vibrational entropy or narrowing of the gap by vibrations.", "lab_check": {"result": "This kind missed most of the marks that were set before it was compared with measurements. Only its levels passed. The figures are HSE06's, mostly for Si, Ge and GaN, and no gate oxide or silicon nitride was checked.", "levels": "Passed in HSE06 and DD-r²SCAN, and missed in the other two. 55 of 57 were found, and missed by 0.13 eV on average (10% of the gap), and by up to 0.67. DD-r²SCAN's missed by 0.13, HISS's by 0.18 and r²SCAN's by 0.28. Differences within a host missed by 0.14 eV, which is 90% of their mean size, though those over 0.2 eV had the right sign in 93% of pairs. The only three in oxides (Ga₂O₃ and ZnO) were all about 0.4 eV too shallow (34 to 71% of their depth). HSE06's gaps of GaN and AlN are 8% too narrow, and the other hybrids' 5 to 16% too wide. Oxides' gaps may be further off.", "relaxation_energies": "Missed. 20 were too large by 0.17 eV on average (53% of the measured mean), as an offset and not a factor, and the other hybrids' were larger still. In GaN about 0.07 eV of that comes from how the measured ones are defined. Changes within a host were good to 28%, and those over 0.1 eV had the right sign in 96% of pairs. Ten phonon energies were 37% too low, largely as they leave out the ions beyond the cell.", "light": "Missed. All 16 energies were too low, by 0.45 eV on average (17%; DD-r²SCAN's missed by 12% and HISS's by 11%) and by up to 1.3 in ZnO, though changes over 0.2 eV within a host all had the right sign. Ten widths in GaN were within 11% on average, but their order was unreliable.", "cross_sections": "Missed badly. 30 of 44 got a value. The 16 that release under three times their relaxation energy were off by a median factor of 10, and by up to 10⁵. The other 14 were off by a median factor of about 6,000, and by up to 10¹⁰ or more, nearly all too low, as were all 7 at attractive centres.", "barriers": "Missed. The cross-sections' own had a value for only 11, which missed by 0.02 eV on average, or as much as their size. Of the 16 classical barriers on the curves, 8 were under 0.1 eV, and the rest were 0.12 to 2.3 eV. So a high barrier or a small cross-section here doesn't show that the real capture is slow."}, "known_error": "A random sample, of 69 levels of 25 defects, was repeated in HSE06 in a cell about twice as large, at one k-point. In gaps over 2 eV the levels moved by 0.3% of the gap on average, the relaxation energies by 1.5% of their mean and the barriers by 5% of theirs. In narrower gaps those were 1.3%, 7% and 27%, the last mostly in a few cases. Cross-sections typically moved under twofold, but at worst by over 10⁵ (in Ge). By the later, fuller set of those repeats, about one in nine distances between the minima, and one in seven Huang–Rhys factors, moved by 10% or more. Searching 26 crossings in all coordinates changed their barriers by about 20% of their mean, and lowered 5 by over 0.1 eV. In a small cell, VASP's HSE06 repeated 172 sums of the two relaxation energies to 0.3% of their mean in the wider gaps, and to 0.5% in the narrower. In one more it ended in another electronic state, and was 55% higher. A barrier that rests on an extended curve is rough. Searching 61 defects again, with three times the random moves, found a lower state at 7 of their 183 stable charges (4%).", "definitions": "Q is the mass-weighted distance along the straight line from the higher charge's minimum (x = 0) to the lower's (x = 1). A charge's relaxation energy is its energy at the other's structure above its own minimum. Its phonon energy is from the cell's curvature along Q about that minimum, and its Huang–Rhys factor counts the phonons in its relaxation. A barrier on the curves is the least classical energy at which the two states meet, with the carrier at its band's edge. Tunnelling or a crossing off the line can make a real activation energy far lower, and a repulsive centre's field adds to it. Marcus's is (released − λ)²/4λ, for the mean relaxation energy λ, where the two are within twofold. A capture is inverted if it releases more than the final charge's relaxation energy. Light's energies are vertical ones, between the level and that band's edge. They're given where they lie in the gap and both charges keep the carrier on the defect, and don't show that it glows. A width is at half height, for a Gaussian. It takes one vibration along the line for all those in the cell, and so is narrower than they would give wherever soft and stiff ones both take part. A cross-section is for direct capture by many phonons alone, into one final structure, and is the coefficient over √(3kT/m), with the density-of-states mass. It leaves out capture through excited or hydrogen-like states, other vibrations, Auger capture and light, so a real one can be far larger. The carrier is taken to be in its band, though many oxides trap holes by themselves. A host's atom between the sites, with an empty site beside it, has sometimes just swung aside by about 1 Å, with its bonds whole. A small v is a vacancy.", "notes_with_values_in_HSE06_unless_they_name_another_method": ["In this host HSE06 traps a hole with no defect, about 0.35 eV from its band's edge. So a defect binds one only by as much as its level is deeper than that.", "Some of these results are doubtful; see the notes after them."], "band_gap_eV": {"HSE06": 5.62, "DD-r²SCAN": 6.33, "HISS": 6.49, "r²SCAN": 4.47}, "level_above_valence_band_eV": {"HSE06": 1.82, "DD-r²SCAN": 1.93, "HISS": 2.36, "r²SCAN": 0.75}, "distance_between_the_minima_u½Å": {"HSE06": 5.53, "DD-r²SCAN": 5.52, "HISS": 5.62, "r²SCAN": 5.32}, "longest_move_of_an_atom_Å": {"HSE06": 0.94, "DD-r²SCAN": 0.94, "HISS": 0.97, "r²SCAN": 0.89}, "part_of_each_relaxation_energy_from_ions_beyond_the_cell_eV": 0.29, "states": [{"charge": 0, "net_spin_μB": 0, "structure_in_HSE06": "One O lies between the sites, with 1 O at 1.45 Å, 1 Ga at 1.92 Å and 1 Zr at 2.33 Å. One Sc lies on a 7-fold site of Hf, with 6 O at 2.01 to 2.25 Å. One Ga lies 0.40 Å from a 7-fold site of Hf, with 6 O at 1.86 to 2.40 Å. A 3-fold site of O is empty, 1.08 Å from the O, 2.33 Å from the Sc and 2.40 Å from the Ga.", "relaxation_is_a_rough_one_from_an_extended_curve_in": "HSE06 and DD-r²SCAN", "relaxation_energy_eV": {"HSE06": 2.89, "DD-r²SCAN": 2.98, "HISS": 3.77, "r²SCAN": 1.47}, "phonon_energy_meV": {"HSE06": 69, "DD-r²SCAN": 69, "HISS": 76, "r²SCAN": 60}, "Huang_Rhys_factor": {"HSE06": 41.0, "DD-r²SCAN": 43.0, "HISS": 49.0, "r²SCAN": 23.0}}, {"charge": -1, "net_spin_μB": 1, "structure_in_HSE06": "One Sc lies on a 7-fold site of Hf, with 7 O at 2.05 to 2.41 Å. One Ga lies on a 7-fold site of Hf, with 6 O at 1.98 to 2.06 Å. Those two atoms are 3.98 Å apart.", "relaxation_is_a_rough_one_from_an_extended_curve_in": "HSE06 and HISS", "relaxation_energy_eV": {"HSE06": 4.24, "DD-r²SCAN": 4.25, "HISS": 4.78, "r²SCAN": 3.79}, "phonon_energy_meV": {"HSE06": 25, "DD-r²SCAN": 28, "HISS": 30, "r²SCAN": 23}, "Huang_Rhys_factor": {"HSE06": 160.0, "DD-r²SCAN": 150.0, "HISS": 150.0, "r²SCAN": 160.0}}], "electron_capture": {"reaction": "Ga_Hf–Sc_Hf(0) + e⁻ → Ga_Hf–Sc_Hf(-1)", "centre": "neutral", "energy_released_eV": {"HSE06": 3.79, "DD-r²SCAN": 4.4, "HISS": 4.14, "r²SCAN": 3.72}, "barrier_rests_on_an_extended_curve_in": "HSE06, DD-r²SCAN, HISS and r²SCAN", "barrier_on_the_curves_eV": {"HSE06": 0.02, "DD-r²SCAN": 0.0, "HISS": 0.03, "r²SCAN": 0.0}, "Marcus's_barrier_eV": {"HSE06": 0.0, "DD-r²SCAN": 0.04, "HISS": 0.0}, "emitted_light_eV": {"DD-r²SCAN": 0.15}, "no_cross_section": "No usable electron–phonon coupling was obtained."}, "hole_capture": {"reaction": "Ga_Hf–Sc_Hf(-1) + h⁺ → Ga_Hf–Sc_Hf(0)", "centre": "attractive", "energy_released_eV": {"HSE06": 1.82, "DD-r²SCAN": 1.93, "HISS": 2.36, "r²SCAN": 0.75}, "Marcus's_barrier_eV": {"HSE06": 0.21, "DD-r²SCAN": 0.2, "HISS": 0.22}, "absorbed_light_that_frees_the_carrier_eV": {"DD-r²SCAN": 6.18}, "no_cross_section": "No usable electron–phonon coupling was obtained."}, "agreement_between_methods": {"the_level_lies": {"in the gap's lower half": "HSE06, DD-r²SCAN, HISS and r²SCAN"}, "the_lower_barrier_on_the_curves_is": {"the electron's": "HSE06, DD-r²SCAN, HISS and r²SCAN"}, "the_electron's_capture_is": {"not inverted": "HSE06, HISS and r²SCAN", "inverted": "DD-r²SCAN"}, "the_hole's_capture_is": {"not inverted": "HSE06, DD-r²SCAN, HISS and r²SCAN"}, "range_of_λ_among_the_hybrids_as_percent_of_its_mean": 19}, "atoms_in_HSE06": {"orbital_that_takes_the_carrier": "By Löwdin's projections at x = 0.5 and one k-point, which can make like atoms differ, it has 46% on O1 (mostly p) and 36% on O2 (mostly p), and 2% on the half of the atoms that is furthest from the defect.", "bonds_and_near_distances_that_change_most_Å_from_0_to_-1": ["O2–O1 1.453 → 2.517", "O1–Sc1 3.370 → 2.410", "O2–Ga1 2.404 → 2.056", "Zr1–O2 2.926 → 3.215", "O3–Ga1 1.865 → 1.990", "Zr2–O13 2.242 → 2.354"], "columns": "atom | place at x = 0, in Å from the defect's middle | move to x = 1, in Å | moments at x = 0 and 1, in μB | Bader charges likewise", "nearest_atoms": ["O1 | 0.99 0.06 -0.52 | -0.93 -0.10 0.08 | 0.00 0.78 | -0.71 -0.84", "Sc1 | -1.92 -1.38 0.39 | 0.11 0.04 -0.02 | 0.00 0.00 | 2.17 2.18", "Ga1 | 0.95 1.63 0.57 | 0.10 -0.21 -0.09 | 0.00 0.01 | 2.04 2.05", "O2 | 2.44 0.15 -0.60 | 0.11 0.18 0.18 | 0.00 0.08 | -0.77 -1.33", "O3 | -0.46 2.41 1.50 | 0.05 -0.05 -0.06 | 0.00 0.00 | -1.36 -1.36", "O4 | 2.17 2.78 1.60 | 0.01 -0.05 -0.01 | 0.00 0.00 | -1.38 -1.37", "O5 | -3.20 -2.36 1.59 | 0.04 0.02 -0.03 | 0.00 0.00 | -1.37 -1.38", "O6 | 1.42 0.42 2.11 | -0.01 -0.05 0.01 | 0.00 0.01 | -1.36 -1.36", "O7 | 1.89 2.65 -0.91 | -0.04 0.04 -0.01 | 0.00 0.00 | -1.38 -1.38", "O8 | -2.58 0.35 -0.46 | -0.01 0.01 0.01 | 0.00 0.06 | -1.39 -1.36", "O9 | -1.18 -0.29 2.04 | -0.05 -0.05 0.12 | 0.00 0.00 | -1.36 -1.35", "O10 | -0.68 -2.45 -0.98 | -0.02 -0.14 -0.01 | 0.00 0.00 | -1.41 -1.40", "O11 | -0.53 -2.70 1.56 | 0.03 0.01 0.00 | 0.00 0.00 | -1.38 -1.38", "O12 | -3.41 -2.37 -0.98 | 0.01 0.00 -0.02 | 0.00 0.00 | -1.38 -1.38", "Zr1 | 0.63 -1.34 -2.35 | -0.08 0.01 0.03 | 0.00 0.00 | 2.73 2.73", "Hf1 | 3.54 -1.45 0.30 | -0.05 0.12 -0.02 | 0.00 0.00 | 2.77 2.77", "Zr2 | 3.16 1.41 -2.32 | -0.04 -0.06 0.10 | 0.00 0.00 | 2.74 2.74", "O13 | 4.76 2.38 -3.55 | 0.01 0.00 0.01 | 0.00 0.00 | -1.39 -1.39"]}, "curves_in_HSE06": {"columns": "x | Q in u½Å | the cell's energy in eV above its own minimum, of Ga_Hf–Sc_Hf(0) | of Ga_Hf–Sc_Hf(-1). Brackets mark a point that the curve leaves out, as one charge's electrons are changing their state there or before it, and a dash one that wasn't obtained.", "points": ["-0.31 | -1.70 | 2.663 | –", "-0.24 | -1.34 | 1.451 | –", "-0.17 | -0.96 | 0.635 | –", "-0.11 | -0.63 | 0.243 | (4.067)", "0.00 | 0.00 | 0.000 | (3.682)", "0.12 | 0.69 | 0.190 | 2.645", "0.25 | 1.38 | 0.613 | 1.621", "0.38 | 2.07 | 1.115 | 0.921", "0.50 | 2.76 | 1.597 | 0.484", "0.62 | 3.45 | 1.991 | 0.229", "0.75 | 4.15 | 2.271 | 0.093", "0.88 | 4.84 | 2.448 | 0.026", "1.00 | 5.53 | (2.558) | 0.000", "1.31 | 7.24 | (2.895) | 0.312", "1.42 | 7.83 | (3.145) | 0.616", "1.60 | 8.83 | (3.851) | 1.443", "1.76 | 9.73 | – | 2.675"]}, "host_crystal": {"primitive_cell_Å": ["0.0000 5.0511 0.0000", "-0.0077 0.0000 5.0781", "5.2654 0.0000 -0.0080"], "supercell_matrix": [[-2, 1, -1], [1, -2, -1], [-1, -2, 1]], "nearest_image_Å": 12.5, "means_over_directions_in_r²SCAN": {"optical_permittivity": 4.88, "static_permittivity": 23.6, "mean_longitudinal_optical_phonon_meV": 83}, "masses_of_one_band_and_valley_in_HSE06": {"electron": {"density_of_states": 1.8, "harmonic_mean": 1.8}, "hole": {"density_of_states": 2.5, "harmonic_mean": 1.7}}}, "notes_on_the_results": {"notes_with_values_in_HSE06_unless_they_name_another_method": ["At the other charge's structure Ga_Hf–Sc_Hf(0) has a lower electronic state than the one whose values are given: by 1.27 eV in HISS (net spin 0 μB) and 0.38 eV in r²SCAN (net spin 2 μB).", "Ga_Hf–Sc_Hf(-1) is never the lowest charge (a negative U), by at least 0.33 eV: 0 and -2 are equal at 1.49 eV from the valence band's edge.", "When the search's Ga_Hf–Sc_Hf(0), which is 0.39 eV above the lowest, was given an electron, it relaxed to a state 0.34 eV above the lowest Ga_Hf–Sc_Hf(-1).", "In HSE06, DD-r²SCAN, HISS and r²SCAN an atom moves by over 0.6 Å, so one straight vibration describes the change only roughly.", "In DD-r²SCAN and r²SCAN the carrier changes its orbital on the defect between the minima. The curves keep to one orbital, so barriers beyond that change are less sure.", "In r²SCAN the relaxation energy of Ga_Hf–Sc_Hf(0) is from a calculated point that the curves leave out, where the carrier has partly spread. The extended curve passes above it, at 2.04 eV, since the spreading lowers that point and the extension can overshoot."]}, "run_times": ["HSE06 relaxation and search for lower electronic states in our DFT code, 4 runs (144 atoms): 31 to 51 s each on one H100.", "HSE06 in our DFT code: both charges' relaxations, the points of both curves, and the searches for lower electronic states (144 atoms): 308 s on one H100.", "HSE06 relaxation of the perfect supercell, and band edges in the primitive cell, in our DFT code (144 atoms): 24 s on one H200.", "HSE06 electron–phonon couplings with the band edges in our DFT code (144 atoms): 64 s on one H100.", "DD-r²SCAN in our DFT code: both charges' relaxations, the points of both curves, and the searches for lower electronic states (144 atoms): 401 s on one H100.", "DD-r²SCAN relaxation of the perfect supercell, and band edges in the primitive cell, in our DFT code (144 atoms): 24 s on one H200.", "HISS in our DFT code: both charges' relaxations, the points of both curves, and the searches for lower electronic states (144 atoms): 403 s on one H100.", "HISS relaxation of the perfect supercell, and band edges in the primitive cell, in our DFT code (144 atoms): 34 s on one H200.", "r²SCAN in our DFT code: both charges' relaxations, the points of both curves, and the searches for lower electronic states (144 atoms): 1,189 s on 32 vCPUs (Intel Xeon 6975P-C).", "r²SCAN relaxation of the perfect supercell, and band edges in the primitive cell, in our DFT code (144 atoms): 17 s on 32 vCPUs (AMD EPYC)."]}